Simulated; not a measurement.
{"material": "K₀.₅Na₀.₅NbO₃/La₀.₅Bi₀.₅Al₀.₇₅In₀.₂₅O₃ on SrTiO₃(001)", "family": "junctions of perovskite oxides", "design": {"substrate": "SrTiO3", "face": "001", "first": "K0.5Na0.5NbO3", "second": "La0.5Bi0.5Al0.75In0.25O3"}, "junction": "K₀.₅Na₀.₅NbO₃/La₀.₅Bi₀.₅Al₀.₇₅In₀.₂₅O₃ on SrTiO₃(001)", "structure": "perovskite", "substrate": "SrTiO₃", "face": "(001)", "method": {"program": "dft", "version": "0.2.0 for most permittivities and relaxations of superlattices", "settings": "PAW at 520 eV. Each layer is relaxed in r²SCAN as a strained bulk crystal. Its band edges are those of a dielectric-dependent hybrid, which is PBE0 with its share of exact exchange set once to the inverse of the layer's electronic permittivity in r²SCAN. r²SCAN adds the shifts from a finer k-mesh and from spin–orbit coupling. The potentials at the atoms of an r²SCAN superlattice line up the two layers, whose middles are held while the interfaces relax, and the barriers are the mean of its two interfaces'."}, "check_against_measurements": {"summary": "The barrier for holes was compared with five measured junctions (Schafranek et al., 2011; Treske et al., 2015; Baniecki et al., 2017; Kim et al., 2019; Hoffmann et al., 2026), which are too few for a verdict. Two of the five are photoemission values that their authors think 0.3 and 0.4 eV too small, and two more junctions were left out since laboratories disagree. Its mean error was 0.58 eV in a value, more than the measured values' mean size of 0.34 eV, and 0.43 eV in a change between two junctions, which beats predicting no change (0.73 eV) only through one of the five. Two barriers calculated as 1.1 eV were measured as 0.16 and 0.30 eV, and one calculated as −0.54 eV as 0.15 eV. HSE06, which hadn't been chosen beforehand, did better on the same five, with 0.37 eV in a value and 0.16 eV in a change. The barrier for electrons did worse than predicting no change, with a mean error of 1.2 eV on six junctions, whose values were derived from valence offsets and gaps, or from tunnelling fits that their authors call underestimates (Kim et al., 2017 and 2019; Cho et al., 2021). Alloys and the gaps are unchecked.", "properties": {"barrier for holes": {"bar": "missed, with too few cases, an error in a change of 0.43 eV, against a bar of 0.35 and 0.73 for predicting no change, and an error in a value of 0.58 eV, against a bar of 0.17", "least_change_taken_as_resolved": "0.75 eV"}}, "failed": {"barrier for electrons": "an error in a change of 0.83 eV, against a bar of 0.13 and 0.27 for predicting no change"}}, "warnings": "An alloy is one small ordered cell, the interfaces are undoped, and the atoms don't vibrate. Whether a layer could be grown, or would relax its strain, separate or take another structure, is untested. Each bulk layer keeps a centre of inversion, so a ferroelectric is calculated unpolarised. The superlattice's free planes can polarise. In five junctions with a titanate, barring their moves in the plane changed the r²SCAN line-up by up to 0.05 eV. Relaxed in the DFT code's r²SCAN, eleven alloys' lattice constants lay from 0.1% below to 0.8% above the interpolated ones, so an alloy's strains can be out by that much. Two B cations in equal amounts are in rock-salt order, whose gap may be far from a random alloy's. The layers share an AO plane at one interface and a BO₂ plane at the other, and the barriers are the mean of the two. Those planes leave no charge even where the cations' valences differ, so any electron gas is left out.", "definitions": "The barrier for electrons is the second layer's conduction edge less the first's, and that for holes is the first's valence edge less the second's. Of the four methods, the last is the result, and the only one that the check against measurements speaks of. The substrate only sets the lattice in the plane. Strain is positive under tension, against a lattice that in an alloy is interpolated linearly between calculated ones.", "barriers_from_the_first_layer_into_the_second_eV": {"r²SCAN": {"electrons": 2.21, "holes": -0.603}, "HSE06": {"electrons": 2.145, "holes": -0.71}, "dielectric-dependent hybrid": {"electrons": 2.186, "holes": -0.569}, "that hybrid with spin–orbit coupling": {"electrons": 1.554, "holes": -0.552}}, "calculated_alignment": "staggered (type II)", "layers": [{"material": "K₀.₅Na₀.₅NbO₃", "is_an_ordered_model_of_an_alloy": true, "strains_along_the_cell_vectors_in_the_plane_percent": [-0.86, -0.86], "principal_strains_in_the_plane_percent": [-0.86, -0.86], "strain_along_the_growth_percent": 1.18, "mean_bonds_A": {"Nb–O": 1.977}, "mean_B_O_B_angles_degrees": {"in the plane": 167.0, "across the plane": 170.6}, "electronic_permittivity_r2scan": 5.58, "share_of_exact_exchange": 0.179, "orbitals_of_the_edges_r2scan": {"valence": {"O 2p": 0.998}, "conduction": {"O 2p": 0.012, "Nb 4d": 0.988}}, "gap_eV": {"r²SCAN": 2.1, "HSE06": 2.992, "dielectric-dependent hybrid": 3.136, "that hybrid with spin–orbit coupling": 3.11}, "structure_before_relaxing_A": {"symbols": ["O", "O", "O", "O", "O", "O", "O", "O", "O", "O", "O", "O", "Nb", "Nb", "Nb", "Nb", "K", "Na", "K", "Na"], "cell": [[5.524, 0.0, 0.0], [0.0, 5.524, 0.0], [0.0, 0.0, 7.921012]], "positions": [[1.2429, 1.5191, -0.198025], [4.0049, 1.2429, 0.198025], [1.5191, 4.2811, -0.198025], [4.2811, 4.0049, 0.198025], [0.2762, 0.0, 1.980253], [2.4858, 2.762, 1.980253], [1.2429, 1.5191, 4.158531], [4.0049, 1.2429, 3.762481], [1.5191, 4.2811, 4.158531], [4.2811, 4.0049, 3.762481], [-0.2762, 0.0, 5.940759], [3.0382, 2.762, 5.940759], [0.0, 0.0, 0.0], [2.762, 2.762, 0.0], [0.0, 0.0, 3.960506], [2.762, 2.762, 3.960506], [2.762, 0.0, 1.980253], [0.0, 2.762, 1.980253], [2.762, 0.0, 5.940759], [0.0, 2.762, 5.940759]]}, "structure_after_relaxing_A": {"symbols": ["O", "O", "O", "O", "O", "O", "O", "O", "O", "O", "O", "O", "Nb", "Nb", "Nb", "Nb", "K", "Na", "K", "Na"], "cell": [[5.524, 0.0, 0.0], [0.0, 5.524, 0.0], [0.0, 0.0, 7.97265]], "positions": [[1.229805, 1.532204, 7.80668], [4.019545, 1.257554, 0.00034], [1.504455, 4.266446, 7.972309], [4.294195, 3.991796, 0.165969], [0.086531, 0.139496, 1.993162], [2.622087, 2.675899, 1.993162], [1.229805, 1.532204, 4.152294], [4.019545, 1.257554, 3.985984], [1.504455, 4.266446, 3.986665], [4.294195, 3.991796, 3.820356], [5.437469, -0.139496, 5.979487], [2.901913, 2.848101, 5.979487], [-0.0, 0.0, 0.0], [2.762, 2.762, 0.0], [-0.0, 0.0, 3.986325], [2.762, 2.762, 3.986325], [2.787848, -0.02588, 1.993162], [0.032232, 2.729643, 1.993162], [2.736152, 0.02588, 5.979487], [-0.032232, 2.794357, 5.979487]]}}, {"material": "La₀.₅Bi₀.₅Al₀.₇₅In₀.₂₅O₃", "is_an_ordered_model_of_an_alloy": true, "strains_along_the_cell_vectors_in_the_plane_percent": [0.97, 0.97], "principal_strains_in_the_plane_percent": [0.97, 0.97], "strain_along_the_growth_percent": 0.15, "mean_bonds_A": {"In–O": 2.134, "Al–O": 1.939}, "mean_B_O_B_angles_degrees": {"in the plane": 158.3, "across the plane": 156.7}, "electronic_permittivity_r2scan": 5.02, "share_of_exact_exchange": 0.199, "orbitals_of_the_edges_r2scan": {"valence": {"O 2p": 0.844, "Al 3p": 0.005, "Bi 6s": 0.12, "Bi 6p": 0.015}, "conduction": {"O 2s": 0.11, "O 2p": 0.149, "In 5s": 0.016, "Al 3p": 0.014, "La 5s": 0.005, "La 6s": 0.021, "La 5d": 0.042, "La 4f": 0.039, "Bi 6s": 0.009, "Bi 6p": 0.588}}, "gap_eV": {"r²SCAN": 3.708, "HSE06": 4.426, "dielectric-dependent hybrid": 4.753, "that hybrid with spin–orbit coupling": 4.112}, "structure_before_relaxing_A": {"symbols": ["O", "O", "O", "O", "O", "O", "O", "O", "O", "O", "O", "O", "In", "Al", "Al", "Al", "La", "Bi", "La", "Bi"], "cell": [[5.524, 0.0, 0.0], [0.0, 5.524, 0.0], [0.0, 0.0, 7.692375]], "positions": [[1.2429, 1.5191, -0.192313], [4.0049, 1.2429, 0.192313], [1.5191, 4.2811, -0.192313], [4.2811, 4.0049, 0.192313], [0.276194, 0.0, 1.923094], [2.485806, 2.762, 1.923094], [1.5191, 1.2429, 4.038501], [4.2811, 1.5191, 3.653874], [1.2429, 4.0049, 4.038501], [4.0049, 4.2811, 3.653874], [-0.276194, 0.0, 5.769281], [3.038194, 2.762, 5.769281], [0.0, 0.0, 0.0], [2.762, 2.762, 0.0], [0.0, 0.0, 3.846187], [2.762, 2.762, 3.846187], [2.762, 0.0, 1.923094], [0.0, 2.762, 1.923094], [2.762, 0.0, 5.769281], [0.0, 2.762, 5.769281]]}, "structure_after_relaxing_A": {"symbols": ["O", "O", "O", "O", "O", "O", "O", "O", "O", "O", "O", "O", "In", "Al", "Al", "Al", "La", "Bi", "La", "Bi"], "cell": [[5.524, 0.0, 0.0], [0.0, 5.524, 0.0], [-0.017407, -0.233515, 7.748948]], "positions": [[1.186907, 1.505675, 7.419212], [3.737905, 1.146277, 0.202855], [1.768688, 4.144207, 7.546093], [4.319686, 3.784809, 0.329736], [0.331731, -0.299355, 2.080324], [2.377498, 2.758116, 1.967826], [1.394987, 1.240288, 4.095322], [4.139685, 1.2903, 3.596332], [1.366908, 4.000185, 4.152616], [4.111606, 4.050196, 3.653626], [5.174863, 0.065839, 5.668624], [3.129095, 2.532368, 5.781122], [-0.0, 0.0, -0.0], [2.762, 2.762, -0.0], [-0.008703, -0.116758, 3.874474], [2.753297, 2.645242, 3.874474], [2.782504, -0.113782, 1.983244], [0.005938, 2.898955, 2.056046], [2.724089, -0.119733, 5.765704], [-0.023345, 2.39153, 5.692902]]}}], "superlattice": {"thicknesses_A": {"K₀.₅Na₀.₅NbO₃": 21.9, "La₀.₅Bi₀.₅Al₀.₇₅In₀.₂₅O₃": 25.2}, "atoms_held": [1, 3, 6, 8, 11, 14, 17, 20, 23, 26, 29, 31, 34, 36, 39, 42, 45, 48, 51, 53, 56, 59, 63, 66, 70, 73, 76, 79, 82, 85, 89, 92, 95, 98, 102, 105, 108, 111, 115, 118], "structure_before_relaxing_A": {"symbols": ["O", "O", "O", "O", "O", "O", "O", "O", "O", "O", "O", "O", "O", "O", "O", "O", "O", "O", "O", "O", "O", "O", "O", "O", "O", "O", "O", "O", "O", "O", "O", "O", "O", "Nb", "Nb", "Nb", "Nb", "Nb", "Nb", "Nb", "Nb", "Nb", "Nb", "Nb", "K", "K", "K", "Na", "Na", "Na", "K", "K", "Na", "Na", "Na", "O", "O", "O", "O", "O", "O", "O", "O", "O", "O", "O", "O", "O", "O", "O", "O", "O", "O", "O", "O", "O", "O", "O", "O", "O", "O", "O", "O", "O", "O", "O", "O", "O", "O", "O", "O", "O", "O", "O", "In", "In", "In", "Al", "Al", "Al", "Al", "Al", "Al", "Al", "Al", "Al", "Al", "La", "La", "La", "Bi", "Bi", "Bi", "La", "La", "La", "La", "Bi", "Bi", "Bi"], "cell": [[5.524, 0.0, 0.0], [0.0, 5.524, 0.0], [-0.056573, -0.758924, 47.108868]], "positions": [[1.173232, 0.77328, 46.942899], [1.229805, 1.532204, 7.80668], [1.229805, 1.532204, 15.77933], [4.019545, 1.257554, 7.97299], [4.019545, 1.257554, 15.94564], [1.447882, 3.507522, 47.108528], [1.504455, 4.266446, 7.972309], [1.504455, 4.266446, 15.944959], [4.294195, 3.991796, 8.138619], [4.294195, 3.991796, 16.111269], [0.086531, 0.139496, 1.993162], [0.086531, 0.139496, 9.965812], [0.086531, 0.139496, 17.938462], [2.622087, 2.675899, 1.993162], [2.622087, 2.675899, 9.965812], [2.622087, 2.675899, 17.938462], [1.229805, 1.532204, 4.152294], [1.229805, 1.532204, 12.124944], [1.229805, 1.532204, 20.097594], [4.019545, 1.257554, 3.985984], [4.019545, 1.257554, 11.958634], [4.019545, 1.257554, 19.931284], [1.504455, 4.266446, 3.986665], [1.504455, 4.266446, 11.959315], [1.504455, 4.266446, 19.931965], [4.294195, 3.991796, 3.820356], [4.294195, 3.991796, 11.793006], [4.294195, 3.991796, 19.765656], [5.437469, 5.384504, 5.979487], [5.437469, -0.139496, 13.952137], [2.901913, 2.848101, 5.979487], [2.901913, 2.848101, 13.952137], [2.901913, 2.848101, 21.924787], [0.0, 0.0, 0.0], [0.0, 0.0, 7.97265], [0.0, 0.0, 15.9453], [2.762, 2.762, 7.97265], [2.762, 2.762, 15.9453], [0.0, 0.0, 3.986325], [0.0, 0.0, 11.958975], [0.0, 0.0, 19.931625], [2.762, 2.762, 3.986325], [2.762, 2.762, 11.958975], [2.762, 2.762, 19.931625], [2.787848, -0.02588, 1.993162], [2.787848, -0.02588, 9.965812], [2.787848, -0.02588, 17.938462], [0.032232, 2.729643, 1.993162], [0.032232, 2.729643, 9.965812], [0.032232, 2.729643, 17.938462], [2.736152, 0.02588, 5.979487], [2.736152, 0.02588, 13.952137], [5.491768, 2.794357, 5.979487], [5.491768, 2.794357, 13.952137], [5.491768, 2.794357, 21.924787], [1.199962, 1.680812, 23.532288], [1.182555, 1.447297, 31.281236], [1.165148, 1.213782, 39.030185], [3.733553, 1.087899, 24.06488], [3.716146, 0.854384, 31.813828], [3.698739, 0.620869, 39.562776], [3.737905, 1.146277, 0.202855], [1.781743, 4.319344, 23.65917], [1.764336, 4.085829, 31.408118], [1.746929, 3.852314, 39.157066], [4.315334, 3.726431, 24.19176], [4.297927, 3.492916, 31.940708], [4.28052, 3.259401, 39.689656], [4.319686, 3.784809, 0.329736], [0.327379, -0.357733, 25.942348], [0.309972, 4.932752, 33.691296], [0.292565, 4.699237, 41.440245], [2.373146, 2.699738, 25.82985], [2.355739, 2.466223, 33.578799], [2.338332, 2.232708, 41.327746], [1.390635, 1.18191, 27.957346], [1.373228, 0.948395, 35.706294], [1.355821, 0.71488, 43.455242], [4.135333, 1.231922, 27.458356], [4.117926, 0.998407, 35.207304], [4.100519, 0.764892, 42.956253], [1.362556, 3.941807, 28.014641], [1.345149, 3.708292, 35.763588], [1.327742, 3.474777, 43.512536], [4.107254, 3.991818, 27.51565], [4.089847, 3.758303, 35.264599], [4.07244, 3.524788, 43.013547], [5.187918, 0.240976, 21.7817], [5.170511, 0.007461, 29.530648], [5.153104, -0.226054, 37.279597], [5.135697, -0.459569, 45.028544], [3.124743, 2.47399, 29.643146], [3.107336, 2.240475, 37.392094], [3.089929, 2.00696, 45.141042], [-0.004352, -0.058378, 23.862024], [-0.021759, -0.291893, 31.610973], [-0.039166, -0.525408, 39.35992], [2.757648, 2.703622, 23.862024], [2.740241, 2.470107, 31.610973], [2.722834, 2.236592, 39.35992], [2.762, 2.762, 0.0], [-0.013055, -0.175136, 27.736498], [-0.030462, -0.408651, 35.485446], [-0.047869, -0.642166, 43.234394], [2.748945, 2.586864, 27.736498], [2.731538, 2.353349, 35.485446], [2.714131, 2.119834, 43.234394], [2.778152, -0.17216, 25.845268], [2.760745, -0.405675, 33.594216], [2.743338, -0.63919, 41.343164], [0.001586, 2.840577, 25.91807], [-0.015821, 2.607062, 33.667018], [-0.033228, 2.373547, 41.415966], [2.737144, 0.055404, 21.87878], [2.719737, -0.178111, 29.627729], [2.70233, -0.411626, 37.376676], [2.684923, -0.645141, 45.125624], [-0.027697, 2.333152, 29.554926], [5.478896, 2.099637, 37.303875], [5.461489, 1.866122, 45.052822]]}, "structure_after_relaxing_A": {"symbols": ["O", "O", "O", "O", "O", "O", "O", "O", "O", "O", "O", "O", "O", "O", "O", "O", "O", "O", "O", "O", "O", "O", "O", "O", "O", "O", "O", "O", "O", "O", "O", "O", "O", "Nb", "Nb", "Nb", "Nb", "Nb", "Nb", "Nb", "Nb", "Nb", "Nb", "Nb", "K", "K", "K", "Na", "Na", "Na", "K", "K", "Na", "Na", "Na", "O", "O", "O", "O", "O", "O", "O", "O", "O", "O", "O", "O", "O", "O", "O", "O", "O", "O", "O", "O", "O", "O", "O", "O", "O", "O", "O", "O", "O", "O", "O", "O", "O", "O", "O", "O", "O", "O", "O", "In", "In", "In", "Al", "Al", "Al", "Al", "Al", "Al", "Al", "Al", "Al", "Al", "La", "La", "La", "Bi", "Bi", "Bi", "La", "La", "La", "La", "Bi", "Bi", "Bi"], "cell": [[5.524, 0.0, 0.0], [0.0, 5.524, 0.0], [-0.056573, -0.758924, 47.108868]], "positions": [[1.421654, 0.631113, 46.85075], [1.229805, 1.532204, 7.80668], [1.204017, 1.561842, 15.727641], [4.019545, 1.257554, 7.97299], [4.038379, 1.294544, 15.966857], [1.367444, 3.408334, 46.924881], [1.504455, 4.266446, 7.972309], [1.509881, 4.297073, 15.931586], [4.294195, 3.991796, 8.138619], [4.277812, 4.027675, 16.123913], [0.104512, 0.145344, 1.964973], [0.086531, 0.139496, 9.965812], [0.14643, 0.184519, 17.927285], [2.63418, 2.746597, 1.942026], [2.622087, 2.675899, 9.965812], [2.527544, 2.655119, 17.916735], [1.196316, 1.595544, 4.104795], [1.229805, 1.532204, 12.124944], [1.252257, 1.478941, 20.231018], [4.033267, 1.305521, 3.927221], [4.019545, 1.257554, 11.958634], [3.919168, 1.086771, 19.887743], [1.537159, 4.355007, 3.962337], [1.504455, 4.266446, 11.959315], [1.649873, 4.321215, 20.065027], [4.301862, 4.039201, 3.805789], [4.294195, 3.991796, 11.793006], [4.43348, 3.843458, 19.551989], [5.432215, 5.416321, 5.967742], [5.437469, -0.139496, 13.952137], [2.891772, 2.847318, 5.981917], [2.901913, 2.848101, 13.952137], [3.134053, 2.806431, 21.840944], [0.026349, -0.023668, 0.100696], [0.0, 0.0, 7.97265], [0.002039, -0.070595, 15.916386], [2.762, 2.762, 7.97265], [2.732562, 2.688293, 15.961275], [-0.013904, -0.058211, 4.042339], [0.0, 0.0, 11.958975], [0.029308, 0.049257, 19.883918], [2.713301, 2.720421, 3.8619], [2.762, 2.762, 11.958975], [2.892172, 2.828072, 19.954289], [2.791065, 0.005638, 1.924927], [2.787848, -0.02588, 9.965812], [2.797932, -0.058727, 17.894296], [-0.080168, 2.656597, 1.979102], [0.032232, 2.729643, 9.965812], [0.060868, 2.682438, 17.786197], [2.73569, 0.031551, 5.970251], [2.736152, 0.02588, 13.952137], [5.439296, 2.731299, 5.992981], [5.491768, 2.794357, 13.952137], [5.578858, 2.892366, 22.097901], [1.330741, 1.590713, 23.521296], [1.182555, 1.447297, 31.281236], [1.178752, 1.200286, 39.021236], [3.805513, 1.14695, 24.064372], [3.716146, 0.854384, 31.813828], [3.702734, 0.605835, 39.566975], [4.211219, 1.526948, -0.05455], [1.768936, 4.285651, 23.723028], [1.764336, 4.085829, 31.408118], [1.760341, 3.848603, 39.202178], [4.256682, 3.804223, 24.285021], [4.297927, 3.492916, 31.940708], [4.291211, 3.243234, 39.693685], [4.125546, 4.206711, 0.024544], [0.342997, -0.339308, 25.965606], [0.309972, 4.932752, 33.691296], [0.255765, 4.689132, 41.457965], [2.392135, 2.665434, 25.878482], [2.355739, 2.466223, 33.578799], [2.364244, 2.168224, 41.348912], [1.400548, 1.185754, 27.993898], [1.373228, 0.948395, 35.706294], [1.511698, 0.532692, 43.415152], [4.152378, 1.248532, 27.478298], [4.117926, 0.998407, 35.207304], [4.233593, 0.82858, 43.147613], [1.376231, 3.955824, 28.035326], [1.345149, 3.708292, 35.763588], [1.230176, 3.345717, 43.474691], [4.119784, 4.000384, 27.520084], [4.089847, 3.758303, 35.264599], [4.002474, 3.574197, 43.058617], [5.201355, -0.271734, 21.774591], [5.167803, 0.009318, 29.540486], [5.153104, -0.226054, 37.279597], [5.255415, -0.575029, 45.106233], [3.129213, 2.484985, 29.654611], [3.107336, 2.240475, 37.392094], [2.994964, 2.10692, 45.133558], [0.02312, -0.006509, 23.874484], [-0.021759, -0.291893, 31.610973], [-0.036732, -0.533876, 39.364105], [2.732982, 2.714001, 23.989706], [2.740241, 2.470107, 31.610973], [2.736045, 2.225381, 39.362923], [2.752503, 2.772952, 0.013161], [0.003295, -0.158879, 27.753162], [-0.030462, -0.408651, 35.485446], [0.002944, -0.677414, 43.276941], [2.739782, 2.592466, 27.759939], [2.731538, 2.353349, 35.485446], [2.646682, 2.074519, 43.247009], [2.777615, -0.139084, 25.872259], [2.760745, -0.405675, 33.594216], [2.743579, -0.63429, 41.353943], [-0.057965, 2.880562, 25.926985], [-0.015821, 2.607062, 33.667018], [-0.021288, 2.391564, 41.467411], [2.731892, 0.145753, 22.060668], [2.724842, -0.174798, 29.641643], [2.70233, -0.411626, 37.376676], [2.677471, -0.795217, 45.148013], [-0.024422, 2.341968, 29.559924], [5.478896, 2.099637, 37.303875], [5.22056, 1.770342, 45.146165]]}}, "run_times": ["r²SCAN relaxation of a strained layer in the DFT code, 4 runs (20 atoms): 41 to 121 s each on 16 vCPUs (Intel Xeon).", "r²SCAN bands and permittivity of a strained layer in the DFT code, 2 runs (20 atoms): 82 to 180 s each on 16 vCPUs (AMD EPYC, Intel Xeon).", "r²SCAN, HSE06, dielectric-dependent hybrid and spin–orbit levels of a strained layer in the DFT code, 2 runs (20 atoms): 89 to 323 s each on 16 vCPUs (AMD EPYC, Intel Xeon).", "r²SCAN relaxation of the superlattice (120 atoms): 470 s on 16 vCPUs (Intel Xeon)."]}